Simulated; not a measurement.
{"formula": "Cs3Tl2NpSe6", "space_group": "C2/m", "property": "orbital make-up of the electronic states", "method": {"name": "r²SCAN+rVV10, with Löwdin's projections of the states", "program": "our DFT code", "known_error": "In our tests on 61 crystals, our DFT code and VASP agreed within 0.05 eV on a centre and 1 point on a share nine times in ten, but another choice of orbitals often changes a share by 10 to 60% of itself, and typically moves a centre by 0.1 eV, or by 0.3 for an early metal's d and 0.7 for a metal's p."}, "notes": ["Our DFT code projects the states on free atoms' orbitals, made orthogonal by Löwdin's method, and our own script averages over energy, so counts and shares are approximate.", "A shell's centre is the mean energy of the middle 80% of its filled states, over all its element's atoms, and its marks are the means around their 10% and 90% points. Its count includes its share of the bonds, so a formally empty shell has one too.", "Energies are from the Fermi level, and states are counted down to −12 eV, or −17 for Cs 5p, Tl 6s, Tl 6p, Np 6d and Se 4p. A shell may have gaps between its marks, so its centre is a mean and needn't be a level. Weight in a distant band can pull a mark far out, and the centre too.", "In reality the 5f states of Np are much changed by spin–orbit coupling and by correlation, which are left out, so their figures are only a rough guide.", "Densities of states are of both spins, and are converged to about 5%, except beside narrow peaks and in dips. Those at the Fermi level are averaged over about 0.1 eV, so beside a steep edge they take in its tail.", "The empty d shell of Cs isn't projected on, though those of Ca, Sr and Ba are. So the other atoms' figures take in part of that weight, and can read up to about a fifth higher than they would beside one of those three.", "The rest of the states lies in shells that aren't named, such as most elements' outer s, or in no orbital, as between the atoms. Most metals' empty p shells aren't projected on, so their neighbours' counts and shares take in part of that weight.", "The d shell of Np is wide enough to take in part of the neighbours' states, so its weight in the filled states and at the Fermi level can be too high.", "These states are calculated without spin–orbit coupling, which would split Cs 5p, Se 4p and Tl 6p.", "The remaining notes are on the crystal's structure and ground state.", "A partly filled 5f shell has several states in r²SCAN, and a calculation can end in one that is up to 0.1 eV per atom above the lowest, with another gap and another ranking of the magnetic orders.", "The ground state's moments on neptunium are the spins alone, without the orbital moments that spin–orbit coupling brings. The real moments on neptunium, and their order, may be quite different, or they may vanish.", "r²SCAN puts the filled 5f levels of neptunium too high and the empty ones too low, which can close a gap, and then makes its magnetic order unreliable.", "r²SCAN+rVV10 can give a metal moments that are too large, or that the real one lacks, and can choose the wrong order."], "caution": "The crystal's structure or ground state is in some doubt; see the notes after the results.", "values": {"filled_shells": {"Cs 5p": {"electrons_per_atom": 5.9, "centre_eV": -9.04, "lower_mark_eV": -9.5, "upper_mark_eV": -8.8}, "Tl 6s": {"electrons_per_atom": 1.4, "centre_eV": -5.59, "lower_mark_eV": -7.9, "upper_mark_eV": -1.3}, "Tl 6p": {"electrons_per_atom": 1.4, "centre_eV": null, "lower_mark_eV": null, "upper_mark_eV": -1.9}, "Np 6d": {"electrons_per_atom": 2.3, "centre_eV": null, "lower_mark_eV": null, "upper_mark_eV": -1.1}, "Np 5f": {"electrons_per_atom": 3.9, "centre_eV": -1.24, "lower_mark_eV": -2.0, "upper_mark_eV": -0.8}, "Se 4p": {"electrons_per_atom": 4.7, "centre_eV": -2.08, "lower_mark_eV": -4.0, "upper_mark_eV": -1.0}}, "states_at_the_fermi_level_per_eV_per_atom": 0.43, "mean_states_per_eV_per_atom_in_ranges_from_the_fermi_level": {"−1.5 to 0 eV": 0.71, "−0.3 to 0 eV": 0.27, "0 to 0.3 eV": 0.37, "0 to 1.5 eV": 0.41}, "shares_at_the_fermi_level_percent": {"Se 4p": 41, "Tl 6s": 30, "Np 6d": 13, "Np 5f": 10, "Tl 6p": 1, "the rest": 6}, "states_at_the_fermi_level_per_eV_per_atom_of_its_element": {"Tl 6s": 0.78, "Tl 6p": 0.019, "Np 6d": 0.65, "Np 5f": 0.51, "Se 4p": 0.35}}, "structure": {"cell": {"a": 7.397, "b": 12.847, "c": 8.649, "beta": 106.22}, "sites": [["Cs", "2a", 0, 0, 0], ["Cs", "4g", 0, 0.3251, 0], ["Tl", "4h", 0, 0.1647, 0.5], ["Np", "2d", 0, 0.5, 0.5], ["Se", "4i", 0.2468, 0, 0.6937], ["Se", "8j", 0.2231, 0.3401, 0.6874]], "relaxed_in": "r²SCAN+rVV10", "starting_structure": "a calculated one from the Alexandria database"}, "ground_state": {"method": "r²SCAN+rVV10", "program": "our DFT code", "energy_above_hull_meV_per_atom": 93, "magnetic_order": "ferromagnetic", "kind_of_order_is_decided_in_this_method": false}, "notes_on_the_results": {"notes": ["Part of Tl 6p lies far down, among the s bands, which pull its lower mark down to −12.6 eV, and can pull its centre too, which comes out at −4.94 eV, so neither is given as a value.", "Part of Np 6d lies far down, among the s bands, which pull its lower mark down to −12.6 eV, and can pull its centre too, which comes out at −4.06 eV, so neither is given as a value.", "Within 1.5 eV of the Fermi level the density of states, per eV and atom and averaged over about 0.1 eV, is highest (1.57) at −1.35 eV. It stays above half of that from −1.93 to −0.83 eV, which reaches beyond those 1.5 eV. Within 1.5 eV of the Fermi level it is lowest (0.010) at −0.45 eV.", "The remaining notes are on the crystal's structure and ground state.", "The magnetic order is undecided, since an order that lay near or below parallel spins in rougher runs has no final run on this structure."]}, "run_times": {"this_property": ["Our DFT code, r²SCAN+rVV10 single point with density of states, with its SCF unconverged (24 atoms, 75 k-points, 432-point k-mesh for the density of states, spin-polarised): 16 min on 16 vCPUs (Intel Xeon).", "Our DFT code, r²SCAN+rVV10 single point with density of states (24 atoms, 75 k-points, 432-point k-mesh for the density of states, spin-polarised): 49 min on 32 vCPUs (Intel Xeon).", "Together these used 30 vCPU-hours."]}}